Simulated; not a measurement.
{"formula": "MgZn4S5", "space_group": "P3m1", "property": "point defect", "of": {"defect": "Al on Zn's site", "site": ["Zn", "1b", "1/3", "2/3", 0.7007]}, "method": {"name": "DD-RSH-CAM supercell at one k-point, with the atoms held where r²SCAN left them after a search in PBEsol, and corrected for its size", "program": "VASP 6.6.1, with our DFT code for the band gap and the permittivities, and pydefect 0.10.1 for the correction", "known_error": "Seventeen donors' levels were 0.19 eV from measured ones on average, but the six deeper than 0.1 eV were 0.4 off and the worst 1.7."}, "notes": ["The exact exchange is cut off at 9.5 Å, the radius of a sphere of the supercell's volume, but the nearest images lie only 11.5 Å apart. A bond's or an ion's electrons spread over an Å or two, so they partly exchange with their own copies, which lowers the valence band, and can put a level in DD-RSH-CAM too high in the gap by perhaps 0.2 eV.", "The remaining notes are on the crystal's structure and ground state.", "The gap in r²SCAN is typically 20 to 30% too narrow, by our tests."], "caution": "Some of these results are doubtful; see the notes after them.", "values": {"stable_charges": null, "transition_levels": null}, "structure": {"cell": {"a": 3.844, "c": 31.549}, "sites": [["Mg", "1a", 0, 0, 0], ["Mg", "1a", 0, 0, 0.2048], ["Zn", "1a", 0, 0, 0.4055], ["Zn", "1a", 0, 0, 0.6023], ["Zn", "1a", 0, 0, 0.7991], ["Zn", "1b", "1/3", "2/3", 0.1022], ["Zn", "1b", "1/3", "2/3", 0.3071], ["Zn", "1b", "1/3", "2/3", 0.5039], ["Zn", "1b", "1/3", "2/3", 0.7007], ["Zn", "1b", "1/3", "2/3", 0.8974], ["S", "1a", 0, 0, 0.1269], ["S", "1a", 0, 0, 0.3313], ["S", "1a", 0, 0, 0.5281], ["S", "1a", 0, 0, 0.725], ["S", "1a", 0, 0, 0.9221], ["S", "1b", "1/3", "2/3", 0.0283], ["S", "1b", "1/3", "2/3", 0.2331], ["S", "1b", "1/3", "2/3", 0.4297], ["S", "1b", "1/3", "2/3", 0.6266], ["S", "1b", "1/3", "2/3", 0.8233]], "relaxed_in": "r²SCAN", "starting_structure": "a calculated one from the Alexandria database"}, "ground_state": {"method": "r²SCAN", "program": "our DFT code", "energy_above_hull_meV_per_atom": 18, "magnetic_order": "none"}, "notes_on_the_results": {"notes": ["Charges from +1 to −1 were calculated, in a supercell of 180 atoms whose images lie 11.5 Å apart. There, at one mean-value k-point, away from Γ, VASP relaxed 14 defect structures with PBEsol, and then, with r²SCAN, the best at each charge that the defect held. A relaxation stops, often at its first step in the second functional, once it is predicted to gain under 4 meV more in the first or 8 meV in the second, and that gain is counted. One that runs out of steps may have up to 50 meV left. The size correction (after Kumagai and Oba) uses a static permittivity of 8.0 to 8.2 by axis. Of three sites it is on the one that is lowest at a charge of +1, by 0.01 and 0.03 eV in PBEsol. Its other charges were started only there, and on another site its levels may differ. Of the eight sites that Zn has, only three were calculated.", "VASP then ran DD-RSH-CAM on three of the defect's structures and on the perfect cell, with the atoms held. Those are the states that were stable in r²SCAN or might become so, and the hybrid hasn't tested any other charge. The valence-band top is the perfect cell's highest level, moved by r²SCAN's step from its k-point to the true top, and the gap of 4.3 eV is DD-RSH-CAM's by our DFT code. DD-RSH-CAM's share of exact exchange falls from 100% at short range to 20% at long range, which is the inverse of the crystal's electronic permittivity, and is half way between at 0.4 Å.", "Its levels in DD-RSH-CAM aren't settled, since the exact exchange reaches too far for a supercell of this shape.", "Counting from the valence-band top, the study from r²SCAN's energies, in HSE06's gap of 3.5 eV, has (+1/0) shallow, about 0.046 eV from the conduction-band bottom by a hydrogen-like model.", "These further numbers aren't settled. By DD-RSH-CAM's own states, at +1, 0 and −1, the charge is +1 throughout the gap."]}, "run_times": {"this_property": ["Our DFT code, r²SCAN DFPT permittivity and Born charges with their ground state (20 atoms, 49 k-points, further k-points of its own for the field's response): 2.1 min on 16 vCPUs (Intel Xeon).", "Our DFT code, RPA@r²SCAN dielectric matrix at one q-point with its ground state (20 atoms, 4 k-points, 1,685 empty bands, 150 eV screening cutoff): 40 s on 16 vCPUs (AMD EPYC).", "Our DFT code, DD-RSH-CAM single point (20 atoms, 36 k-points): 1.8 min on 16 vCPUs (AMD EPYC).", "Our DFT code, r²SCAN single point (20 atoms, 36 k-points): 17 s on 4 vCPUs (AMD EPYC).", "Our DFT code, HSE06 single point (20 atoms, 36 k-points): 94 s on 16 vCPUs (AMD EPYC).", "Our DFT code, r²SCAN single point with band energies (20 atoms, 64 k-points, bands at 4 k-points): 37 s on 4 vCPUs (AMD EPYC).", "Our DFT code, r²SCAN DFPT Γ-point phonons, permittivity and Born charges with their ground state (20 atoms, 49 k-points, further k-points of its own for the field's response): 2.1 min on 16 vCPUs (AMD EPYC).", "pydefect, finite-size charge corrections, 20 runs: 2 to 12 s each on 4 vCPUs, summing to 87 s.", "Its runs, timed or not, include those on the perfect crystal, and the semilocal search for the defect's structures."]}}